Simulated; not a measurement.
{"formula": "La4Sn2P", "space_group": "C2/m", "property": "magnetic moments under pressure", "method": {"name": "r²SCAN, from cells of slightly less and more volume with the shape and atoms relaxed, at 0 K", "program": "dft", "known_error": "In our tests of r²SCAN on three strongly magnetic metals, the net moment's fall with pressure was within 12% of the measured one in two of them, but three times too small in YFe₂, and in 29 crystals whose d ln m/d ln V was 1 or more, another meta-GGA found no magnetic order in half, and typically differed by a factor of two in the rest."}, "notes": ["The values leave out spin–orbit coupling.", "The remaining notes are on the crystal's structure and ground state.", "r²SCAN can give a metal moments that are too large, or that the real one lacks, and can choose the wrong order."], "caution": "The crystal's structure or ground state is in some doubt; see the notes after the results.", "structure": {"cell": {"a": 12.403, "b": 4.654, "c": 9.165, "beta": 122.4}, "sites": [["La", "4i", 0.0887, 0, 0.3678], ["La", "4i", 0.329, 0, 0.9256], ["Sn", "4i", 0.3712, 0, 0.3384], ["P", "2a", 0, 0, 0]], "relaxed_in": "r²SCAN", "starting_structure": "a calculated one from the Alexandria database"}, "values": {"log_moment_slope_with_log_volume": 1.7, "hydrostatic_bulk_modulus_GPa": 48.1}, "ground_state": {"method": "r²SCAN", "program": "dft", "energy_above_hull_meV_per_atom": 74, "magnetic_order": "ferromagnetic", "kind_of_order_is_decided_in_this_method": false}, "notes_on_the_results": {"notes": ["With 2% less and more volume (steps of 0.02 in ln V), and the shape and atoms relaxed, in the same magnetic order, the pressure changes by +1.00 and −0.92 GPa, which is a bulk modulus of 48.1 GPa. Each 1% of volume changes a by 0.65%, b by 0.22% and c by 0.32%, and the angles too.", "The integral of the spin density's size, which is 0.23 μB per atom, changes by −4.03% when squeezed and by +2.79% when stretched, so d ln m/d ln V is 1.70. The net moment changes by −0.074 and +0.051 μB per formula unit.", "The remaining notes are on the crystal's structure and ground state.", "The magnetic order is undecided, since a rougher run with opposed spins, which are slight within the atomic spheres, ended near or below parallel spins and wasn't followed up."]}, "run_times": {"this_property": ["r²SCAN relaxation in a fixed cell, 9 runs (7 atoms, 450 k-points, spin-polarised): from 28 s (1 step) to 89 s (3 steps) on 16 vCPUs, summing to 8.4 min."]}}